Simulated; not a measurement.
{"formula": "Ca2BiSbO6", "space_group": "P2_1/m", "property": "Bader charges", "method": {"name": "r²SCAN, with Bader's analysis of the density", "program": "our DFT code", "known_error": "In our tests on over 100 crystals, our DFT code's and VASP's mean charges of an element differed by 0.01 e in the median, and by about 0.3 e at most, in perchlorates, where our DFT code's match a calculation with all the electrons."}, "notes": ["A Bader charge is not an oxidation state: in a salt it's usually smaller, and in an alloy it also counts how the atoms share the space.", "Our own script averages the atoms' charges, and gives any maximum of the density on a bond between two like atoms of a non-metal or metalloid to those atoms.", "The values leave out spin–orbit coupling.", "The remaining notes are on the crystal's structure and ground state.", "The gap in r²SCAN is typically 20 to 30% too narrow, by our tests.", "With spin–orbit coupling a gap in r²SCAN is usually too narrow, so it needn't be nearer the real one than the gap without."], "structure": {"cell": {"a": 5.718, "b": 8.108, "c": 5.92, "beta": 90.62}, "sites": [["Ca", "2e", 0.0066, 0.25, 0.4443], ["Ca", "2e", 0.4932, 0.25, 0.9465], ["Bi", "2a", 0, 0, 0], ["Sb", "2d", 0.5, 0, 0.5], ["O", "2e", 0.6126, 0.25, 0.5532], ["O", "2e", 0.8608, 0.25, 0.0752], ["O", "4f", 0.2119, 0.0591, 0.6639], ["O", "4f", 0.3418, 0.0568, 0.2128]], "relaxed_in": "r²SCAN", "starting_structure": "a calculated one from the Alexandria database"}, "values": {"mean_charges_e": {"Ca": 1.61, "Bi": 1.95, "Sb": 2.96, "O": -1.35}, "mean_basin_volumes_Å3": {"Ca": 12.1, "Bi": 17.1, "Sb": 9.6, "O": 14.4}}, "ground_state": {"method": "r²SCAN", "program": "our DFT code", "energy_above_hull_meV_per_atom": 93, "magnetic_order": "none"}, "run_times": {"this_property": ["Our DFT code, r²SCAN single point with Bader charges (20 atoms, 150 k-points): 12 s on 16 vCPUs (AMD EPYC)."]}}